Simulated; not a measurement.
{"formula": "Cs2CeBi2Se6", "space_group": "C2/m", "property": "electric field gradients and quadrupole couplings", "method": {"name": "r²SCAN+rVV10", "program": "dft", "known_error": "In our tests on 74 crystals, 83 quadrupole couplings of various elements lay typically 10% from the measured ones, and within 25% four times in five, though small ones can be far off."}, "notes": ["The gradients are for atoms at rest. Vzz is the tensor's principal value of largest size. A coupling is the size of eQVzz/h, for the isotope's tabulated quadrupole moment Q (Stone, IAEA, INDC(NDS)-0833, 2021, and for Bi arXiv:2503.19488). A site's number counts its element's sites in the structure's order. The gradients are calculated with harder PAW data than usual, which can change the gradients at elements other than Bi by about a tenth.", "Spin–orbit coupling is left out, which can move the gradients at and beside Ce and Bi. In our tests it moved some heavy elements' by next to nothing, and Bi's in Bi₂Se₃ by over half.", "The remaining notes are on the crystal's structure and ground state.", "r²SCAN leaves the 4f electron of trivalent Ce at the Fermi level, which can make an insulator a metal. A partly filled 4f shell has several states in r²SCAN, and a calculation can end in one that is up to 0.1 eV per atom above the lowest."], "caution": "The crystal's structure or ground state is in some doubt; see the notes after the results.", "values": {"sites": {"Cs": {"Vzz_1e21_V_per_m2": -10.8, "asymmetry": 0.14, "isotope": "133Cs", "quadrupole_coupling_size_MHz": 0.892, "highest_NQR_line_MHz": 0.191}, "Ce": {"Vzz_1e21_V_per_m2": 4.38, "asymmetry": 0.19}, "Bi": {"Vzz_1e21_V_per_m2": -4.8, "asymmetry": 0.45, "Vzz_axis": "at 52° to its shortest bond (to Se)", "isotope": "209Bi", "quadrupole_coupling_size_MHz": 49.0, "highest_NQR_line_MHz": 8.03}, "Se1": {"Vzz_1e21_V_per_m2": -12.7, "asymmetry": 0.11}, "Se2": {"Vzz_1e21_V_per_m2": -13.9, "asymmetry": 0.11}}}, "structure": {"cell": {"a": 7.308, "b": 12.688, "c": 8.862, "beta": 106.58}, "sites": [["Cs", "4g", 0, 0.1694, 0], ["Ce", "2c", 0, 0, 0.5], ["Bi", "4h", 0, 0.3321, 0.5], ["Se", "4i", 0.2608, 0, 0.312], ["Se", "8j", 0.2285, 0.1624, 0.6891]], "relaxed_in": "r²SCAN+rVV10", "starting_structure": "a calculated one from the Alexandria database"}, "ground_state": {"method": "r²SCAN+rVV10", "program": "dft", "energy_above_hull_meV_per_atom": 17, "magnetic_order": "none"}, "notes_on_the_results": {"notes": ["By Löwdin's projections, Bi's p orbital along the axis of Vzz holds 0.76 electrons, and the two across it 0.74 each on average. These counts move charge from anions to cations, so they compare only between sites with like neighbours, and to about 0.03 electron. In our tests an imbalance of under 0.2 electron followed the gradient poorly.", "The remaining notes are on the crystal's structure and ground state.", "Spin–orbit coupling narrows the gap in r²SCAN+rVV10 little, if at all. In our tests on such compounds of Pb, Bi or Po, that gap was typically 20 to 30% narrower than HSE06's, which may itself be too wide.", "Its Ce comes out tetravalent, with no moment, which is doubtful in a compound without N, O, F or Cl: in our tests Ce was trivalent in all 30 such compounds that had a gap and a measured structure, though most of their formulas ask for that. So the real crystal, if it exists, may have moments on Ce, and then a narrower gap or none, whatever the method's usual error."]}, "run_times": {"this_property": ["r²SCAN+rVV10 single point with electric field gradients (11 atoms, 100 k-points, 800 eV cutoff): 1.7 min on 16 vCPUs (Intel Xeon).", "r²SCAN+rVV10 single point (11 atoms, 100 k-points): 28 s on 16 vCPUs (Intel Xeon).", "Together these used 35 vCPU-minutes."]}}